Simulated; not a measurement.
{"material": "amorphous SiO₂/largely crystalline HfO₂ with an oxide layer of 75% Y and 25% Sc", "family": "dipole layers between amorphous silica and largely crystalline hafnia", "design": {"dopant": "Y", "codopant": "Sc", "share": 25}, "added_cations_1e14_per_cm2": {"Sc": 1.81, "Y": 5.44}, "method": "Learned potentials made this structure. NEP89 quenched the two films, and PET-MAD relaxed them, and then, with every mass set to 25 u, melted the middle of the stack at 5000 K, held it at 3200 K for 4.5 ps, cooled it to 1400 K in 9 ps and then to 100 K, and relaxed it. r²SCAN at 500 eV (PAW, Γ point, dipole correction) then relaxed it for up to 12 steps, towards 0.12 eV/Å. Atoms tagged 0 stayed where the potentials put them, and those tagged 2 moved as one body. The undoped stacks' and crystalline oxides' values were calculated beforehand in the DFT code, with the same PAW files. A threshold shift is the vacuum step of a blank, which is the same stack with a layer of HfO₂, less this stack's.", "check_against_measurements": "This method missed its check: for six elements, differences between mean shifts were 0.32 V off, where 0.25 was allowed and predicting no change gives 0.44. That supports a large change's direction, and not its size. The other quantities are unchecked. Measured with Sc alone, in other stacks: −0.05 V for a whole film of its oxide, with fixed charge taken out (Adachi et al., ECS Transactions 11(4), 157, 2007). Measured with Y alone, in other stacks: −0.14 V for 0.1 nm of its oxide, and −0.22 V for 0.7 nm (Zheng et al., IEEE Transactions on Electron Devices, 2022).", "limits": "There is no silicon channel, gate metal or fixed charge, and the layer was put at the interface by hand. The potentials have no explicit long-range electrostatics. PET-MAD's energies favour large dipoles more than r²SCAN's do, so it probably exaggerates differences between layers. The slab's free faces can set its gap. The melt's height is fixed by an assumed volume for each oxide, which the added thickness mostly repeats.", "note": "This is one small glass. Its step scatters from glass to glass by 0.6 to 1.2 V, depending on the layer, so only the mean of many is a prediction. A state's shares are as the DFT code divides it among the atoms, and another division would give other shares.", "zero_of_the_shifts": "The blank only adds HfO₂ to HfO₂, which should shift nothing, yet its vacuum step lies 0.26 ± 0.05 V from that of the stack with no layer, for an unknown cause. So the zero of these shifts is unsure by about that much, and those from the blank were mostly more negative than the measured ones.", "threshold_shift_of_all_cells_V": {"mean": -0.371, "standard_error": 0.071, "cells": 128, "mean_from_the_stack_with_no_layer": -0.106}, "r2SCAN": {"vacuum_step_hafnia_less_silica_eV": -0.676, "slab_gap_eV": 3.755, "highest_filled_state_shares": {"O": 0.94, "Si": 0.0, "Hf": 0.04, "Y": 0.01, "Sc": 0.0}, "lowest_empty_state_shares": {"O": 0.44, "Si": 0.02, "Hf": 0.12, "Y": 0.16, "Sc": 0.26}, "threshold_shift_V": -0.058, "largest_force_left_eV_per_angstrom": 0.11, "dopants": {"Sc": {"effective_coordination_number": 4.91, "oxygen_bond_angstrom": 2.099, "share_of_its_oxygens_on_Si": 0.36, "share_of_its_oxygens_on_Hf": 0.73}, "Y": {"effective_coordination_number": 4.79, "oxygen_bond_angstrom": 2.24, "share_of_its_oxygens_on_Si": 0.48, "share_of_its_oxygens_on_Hf": 0.64}}, "Si_O_Si_bridges": 40, "oxygens_on_one_Si": 16, "O_O_bonds": 0}, "structure_from_the_learned_potentials": {"cell_angstrom": [10.5, 10.5, 29.0], "elements": "O O Si O O O O O O O Si O O O Si Si O O Si Si O O Si Si O O Si O Si Si O Si Si Si Si Si O Si Si O Si O Si O O O O O Si O O O O O O Si O O O O O O O Si O O Si O O O O O O Hf Hf Hf O O O Hf O O O O O Hf O O O Hf Hf Hf O O O Hf O O O O O Hf O O O O O O O Hf O O O O Hf O Hf O O Hf Hf O O O Hf O O O O O Hf O Hf Hf Hf Hf O Hf O O O Hf O Hf Y O O Y Y O O O Sc O O O Y Y O Sc O O Y O", "tags": "10100010110100101111011010000011100011111111101011110000100000100001011122112221211122111112122221211212212122121111121221112222222111121112222111111111111111111111", "positions_angstrom": [[10.087, 7.008, 11.529], [10.096, 2.97, 6.002], [1.148, 9.672, 11.157], [10.276, 7.886, 8.125], [8.275, 9.634, 7.482], [0.673, 5.413, 7.243], [8.454, 5.17, 10.189], [6.567, 9.819, 5.337], [1.286, 6.345, 9.657], [1.819, 5.569, 12.061], [7.968, 6.648, 6.351], [6.714, 5.308, 13.079], [10.433, 0.871, 7.546], [6.603, 4.826, 8.343], [5.382, 5.119, 12.169], [10.237, 1.318, 5.992], [4.234, 4.251, 12.85], [1.975, 0.298, 11.955], [9.156, 8.355, 11.508], [1.148, 6.773, 11.2], [8.426, 7.992, 5.495], [4.157, 1.336, 10.854], [3.972, 0.434, 17.389], [3.906, 7.888, 7.901], [4.752, 6.638, 11.882], [9.047, 0.356, 5.367], [1.273, 0.52, 8.377], [5.052, 3.951, 6.521], [8.095, 9.594, 5.869], [8.754, 8.41, 8.433], [5.933, 4.46, 10.789], [5.175, 7.716, 10.656], [3.373, 2.255, 9.821], [2.573, 0.771, 5.837], [4.541, 2.48, 6.972], [5.128, 10.182, 6.002], [1.684, 2.931, 12.705], [2.037, 1.403, 13.148], [9.273, 9.242, 16.5], [9.736, 9.23, 18.124], [6.896, 5.365, 9.812], [5.581, 8.932, 11.611], [1.727, 4.037, 11.482], [2.932, 3.686, 10.484], [1.874, 8.226, 11.489], [2.347, 10.496, 7.273], [4.094, 1.906, 18.122], [4.578, 6.407, 7.752], [9.375, 3.797, 10.017], [0.306, 4.02, 10.739], [6.438, 6.909, 10.041], [8.641, 2.715, 10.934], [7.896, 7.128, 7.92], [5.435, 1.147, 6.684], [3.135, 2.264, 6.176], [9.962, 4.317, 6.964], [8.58, 8.674, 10.004], [4.354, 2.448, 8.578], [2.32, 7.533, 7.662], [6.473, 6.124, 5.994], [8.878, 5.3, 6.241], [1.109, 0.936, 5.157], [4.17, 8.225, 9.489], [0.96, 6.769, 8.137], [9.624, 3.639, 8.411], [4.681, 8.892, 6.887], [5.628, 5.337, 7.144], [1.93, 1.747, 9.199], [3.78, 10.468, 5.078], [10.172, 9.603, 11.801], [1.092, 0.84, 14.314], [1.053, 9.91, 9.558], [5.67, 5.691, 21.912], [6.925, 2.189, 23.493], [4.004, 3.346, 14.555], [5.466, 2.135, 19.733], [8.394, 5.693, 22.098], [5.671, 2.19, 21.911], [5.633, 0.44, 23.868], [0.932, 5.78, 19.723], [5.632, 7.446, 23.867], [2.629, 5.662, 18.299], [2.371, 3.022, 15.639], [5.82, 3.308, 15.405], [0.378, 3.942, 23.859], [9.51, 7.441, 22.386], [1.376, 2.929, 17.866], [9.574, 3.724, 20.26], [9.608, 2.11, 18.136], [8.273, 0.515, 18.728], [5.727, 8.605, 16.237], [6.928, 9.188, 23.493], [5.142, 4.352, 18.04], [3.146, 2.192, 22.107], [5.674, 9.186, 21.909], [9.508, 3.941, 22.385], [0.379, 0.441, 23.86], [10.035, 5.504, 18.336], [8.395, 9.19, 22.099], [4.636, 3.894, 20.353], [5.515, 6.887, 17.752], [4.258, 7.444, 22.397], [5.972, 6.91, 15.15], [8.075, 7.439, 23.916], [2.82, 3.941, 23.919], [4.62, 7.473, 20.145], [5.632, 3.944, 23.868], [6.811, 0.554, 20.087], [8.073, 3.941, 23.911], [1.67, 9.19, 23.493], [1.716, 3.997, 20.136], [0.378, 7.441, 23.86], [5.912, 9.393, 14.352], [2.534, 0.311, 16.676], [3.105, 3.865, 17.492], [7.082, 9.101, 18.572], [0.677, 2.332, 19.706], [0.421, 5.685, 21.903], [7.379, 5.42, 19.524], [1.672, 5.689, 23.492], [6.927, 5.691, 23.492], [1.775, 7.792, 19.316], [4.393, 0.502, 20.339], [1.528, 0.476, 19.578], [9.509, 0.442, 22.387], [3.143, 9.194, 22.107], [2.819, 0.442, 23.922], [3.144, 5.693, 22.106], [0.418, 2.189, 21.905], [8.075, 0.44, 23.914], [4.259, 0.442, 22.398], [7.123, 2.375, 18.475], [5.455, 5.613, 19.65], [0.536, 9.303, 19.804], [5.568, 9.399, 19.86], [4.26, 3.944, 22.396], [9.783, 7.461, 20.232], [5.928, 5.244, 16.332], [8.084, 8.158, 16.361], [0.42, 9.186, 21.905], [8.391, 2.19, 22.099], [1.672, 2.191, 23.491], [2.818, 7.441, 23.92], [8.562, 3.939, 18.52], [8.047, 3.383, 12.899], [8.084, 8.21, 12.649], [3.659, 8.236, 16.146], [8.427, 7.126, 18.417], [7.1, 1.508, 15.371], [3.595, 1.364, 13.704], [9.548, 0.379, 20.242], [8.591, 0.243, 16.486], [6.369, 7.701, 13.314], [8.964, 2.658, 14.808], [4.242, 9.537, 18.282], [6.701, 1.757, 13.247], [5.248, 0.437, 12.409], [0.354, 2.087, 16.059], [7.808, 5.006, 16.954], [3.407, 7.534, 18.1], [0.102, 9.002, 15.656], [5.334, 0.298, 16.455], [2.078, 9.455, 15.156], [3.9, 4.928, 15.849]]}, "structure_after_r2SCAN": {"cell_angstrom": [10.5, 10.5, 29.0], "elements": "O O Si O O O O O O O Si O O O Si Si O O Si Si O O Si Si O O Si O Si Si O Si Si Si Si Si O Si Si O Si O Si O O O O O Si O O O O O O Si O O O O O O O Si O O Si O O O O O O Hf Hf Hf O O O Hf O O O O O Hf O O O Hf Hf Hf O O O Hf O O O O O Hf O O O O O O O Hf O O O O Hf O Hf O O Hf Hf O O O Hf O O O O O Hf O Hf Hf Hf Hf O Hf O O O Hf O Hf Y O O Y Y O O O Sc O O O Y Y O Sc O O Y O", "tags": "10100010110100101111011010000011100011111111101011110000100000100001011122112221211122111112122221211212212122121111121221112222222111121112222111111111111111111111", "positions_angstrom": [[9.991, 7.084, 11.563], [10.096, 2.97, 6.002], [1.064, 9.713, 11.169], [10.276, 7.886, 8.125], [8.275, 9.634, 7.482], [0.673, 5.413, 7.243], [8.39, 5.224, 10.167], [6.567, 9.819, 5.337], [1.223, 6.377, 9.675], [1.69, 5.641, 12.063], [7.968, 6.648, 6.351], [6.498, 5.426, 13.189], [10.433, 0.871, 7.546], [6.603, 4.826, 8.343], [5.235, 5.276, 12.197], [10.237, 1.318, 5.992], [4.011, 4.432, 12.747], [1.906, 0.305, 12.011], [9.038, 8.42, 11.533], [1.042, 6.849, 11.201], [8.426, 7.992, 5.495], [3.939, 1.528, 10.911], [3.117, 0.696, 17.236], [3.906, 7.888, 7.901], [4.664, 6.798, 11.859], [9.047, 0.356, 5.367], [1.273, 0.52, 8.377], [5.052, 3.951, 6.521], [8.095, 9.594, 5.869], [8.754, 8.41, 8.433], [5.878, 4.595, 10.848], [5.148, 7.842, 10.653], [3.28, 2.383, 9.765], [2.573, 0.771, 5.837], [4.541, 2.48, 6.972], [5.128, 10.182, 6.002], [1.636, 3.061, 12.614], [1.77, 1.508, 13.114], [8.446, 9.522, 16.433], [8.848, 9.486, 18.052], [6.83, 5.443, 9.812], [5.509, 9.085, 11.594], [1.638, 4.157, 11.376], [2.804, 3.855, 10.312], [1.792, 8.278, 11.486], [2.347, 10.496, 7.273], [3.262, 2.168, 17.965], [4.578, 6.407, 7.752], [9.272, 3.826, 9.998], [0.189, 4.067, 10.729], [6.376, 6.995, 10.011], [8.507, 2.752, 10.887], [7.896, 7.128, 7.92], [5.435, 1.147, 6.684], [3.135, 2.264, 6.176], [9.962, 4.317, 6.964], [8.544, 8.709, 9.993], [4.354, 2.448, 8.578], [2.32, 7.533, 7.662], [6.473, 6.124, 5.994], [8.878, 5.3, 6.241], [1.109, 0.936, 5.157], [4.14, 8.297, 9.466], [0.96, 6.769, 8.137], [9.624, 3.639, 8.411], [4.681, 8.892, 6.887], [5.628, 5.337, 7.144], [1.876, 1.806, 9.136], [3.78, 10.468, 5.078], [10.087, 9.658, 11.822], [0.588, 1.061, 14.081], [1.019, 9.95, 9.574], [4.714, 5.994, 21.801], [5.968, 2.492, 23.382], [3.29, 3.656, 14.406], [4.564, 2.433, 19.613], [7.437, 5.996, 21.988], [4.714, 2.492, 21.8], [4.676, 0.743, 23.757], [0.058, 6.106, 19.639], [4.675, 7.748, 23.757], [1.79, 5.938, 18.198], [1.633, 3.276, 15.513], [5.043, 3.575, 15.345], [-0.578, 4.244, 23.749], [8.553, 7.744, 22.276], [0.612, 3.177, 17.791], [8.615, 3.975, 20.158], [8.768, 2.388, 18.024], [7.382, 0.815, 18.609], [5.017, 8.894, 16.22], [5.971, 9.49, 23.382], [4.283, 4.625, 17.919], [2.189, 2.495, 21.997], [4.717, 9.489, 21.799], [8.551, 4.244, 22.274], [-0.578, 0.743, 23.75], [9.183, 5.773, 18.266], [7.438, 9.493, 21.989], [3.701, 4.178, 20.227], [4.682, 7.152, 17.64], [3.301, 7.747, 22.287], [5.225, 7.194, 15.052], [7.118, 7.742, 23.806], [1.863, 4.244, 23.809], [3.71, 7.766, 20.004], [4.675, 4.246, 23.758], [5.899, 0.82, 19.948], [7.116, 4.244, 23.801], [0.713, 9.493, 23.382], [0.76, 4.318, 20.077], [-0.579, 7.744, 23.75], [5.534, 9.665, 14.339], [1.671, 0.576, 16.522], [2.295, 4.156, 17.339], [6.091, 9.397, 18.314], [-0.223, 2.637, 19.613], [-0.536, 5.988, 21.793], [6.472, 5.677, 19.418], [0.715, 5.992, 23.381], [5.97, 5.994, 23.382], [0.884, 8.1, 19.194], [3.481, 0.818, 20.227], [0.606, 0.772, 19.498], [8.552, 0.745, 22.276], [2.186, 9.496, 21.997], [1.862, 0.745, 23.812], [2.187, 5.996, 21.995], [-0.539, 2.492, 21.795], [7.118, 0.743, 23.804], [3.302, 0.745, 22.288], [6.256, 2.651, 18.353], [4.557, 5.892, 19.541], [-0.364, 9.596, 19.717], [4.64, 9.71, 19.738], [3.303, 4.246, 22.285], [8.868, 7.754, 20.128], [5.117, 5.534, 16.222], [7.347, 8.358, 16.221], [-0.537, 9.489, 21.795], [7.434, 2.493, 21.988], [0.715, 2.494, 23.381], [1.861, 7.744, 23.81], [7.697, 4.2, 18.398], [7.731, 3.455, 12.81], [7.938, 8.287, 12.65], [2.901, 8.534, 16.042], [7.556, 7.355, 18.302], [6.387, 1.844, 15.319], [3.238, 1.525, 13.835], [8.618, 0.65, 20.138], [7.682, 0.469, 16.448], [6.16, 7.957, 13.417], [8.395, 2.812, 14.802], [3.302, 9.844, 18.2], [6.275, 1.949, 13.182], [4.88, 0.52, 12.478], [-0.237, 2.195, 15.993], [6.985, 5.348, 16.878], [2.553, 7.82, 17.995], [-0.704, 9.452, 15.592], [4.492, 0.513, 16.344], [1.298, 9.622, 15.024], [3.11, 5.236, 15.663]]}, "run_times": ["melt and quench of 2 cells with the learned potential PET-MAD, 64 runs (164 atoms): 2,374 to 6,176 s each on 4 vCPUs (AMD EPYC, Intel Xeon).", "r²SCAN relaxation, 128 runs (164 atoms): 116 to 1,543 s each on 16 vCPUs (AMD EPYC, Intel Xeon).", "HSE06 single point, 4 runs (164 atoms): 417 to 856 s each on 16 vCPUs (AMD EPYC, Intel Xeon)."]}